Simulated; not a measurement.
{"formula": "Mg30MnNbO32", "space_group": "P4/mmm", "property": "effective masses", "method": {"name": "r²SCAN+U without spin–orbit coupling or phonons, as the bare bands' conductivity masses, averaged over each edge's carriers at 300 K", "program": "The DFT code and BoltzTraP2 26.3.1"}, "notes": ["A carrier's mass is the harmonic mean over directions.", "The distance to the next band is the least at one k-point, among the states within 0.1 eV of the edge.", "A density-of-states mass is that of one band with both spins which would hold as many carriers.", "The moments are held in their order, which a real crystal may have lost at 300 K. Another order, even of nearly the same energy, can halve or double a heavy mass.", "Values are capped at 50 mₑ. A heavier mass is only rough, and the interpolation's noise can make it far too light.", "The calculated cell is nearly 32 copies of a smaller one. That folds the bands, so the next band can be the same one, brought from another wavevector.", "These masses can depend strongly on the U, and with the same U two codes differed by a quarter in one of our tests. Real carriers in such a crystal may hop as small polarons, which are left out.", "The remaining notes are on the crystal's structure and ground state.", "r²SCAN+U can choose the wrong magnetic order, or give one to a crystal that really has none."], "caution": "Some of these results are doubtful; see the notes after them.", "structure": {"cell": {"a": 8.465, "c": 8.464}, "sites": [["Mg", "1a", 0, 0, 0], ["Mg", "1c", 0.5, 0.5, 0], ["Mg", "2e", 0, 0.5, 0.5], ["Mg", "2f", 0, 0.5, 0], ["Mg", "4j", 0.2499, 0.2499, 0], ["Mg", "4k", 0.249, 0.249, 0.5], ["Mg", "8s", 0.2508, 0, 0.2488], ["Mg", "8t", 0.248, 0.5, 0.2479], ["Mn", "1b", 0, 0, 0.5], ["Nb", "1d", 0.5, 0.5, 0.5], ["O", "2g", 0, 0, 0.243], ["O", "2h", 0.5, 0.5, 0.2375], ["O", "4i", 0, 0.5, 0.2475], ["O", "4l", 0.2504, 0, 0], ["O", "4m", 0.2551, 0, 0.5], ["O", "4n", 0.2486, 0.5, 0], ["O", "4o", 0.2381, 0.5, 0.5], ["O", "8r", 0.25, 0.25, 0.2503]], "relaxed_in": "r²SCAN+U (U = 1.7 eV on Mn)", "starting_structure": "a calculated one from the Materials Project"}, "values": {"electron_mass_mₑ": 0.37, "electron_density_of_states_mass_mₑ": 0.31, "effective_density_of_conduction_states_at_300_K_per_cm3": 4.2e+18, "distance_to_the_next_conduction_band_of_its_spin_eV": 1.01, "distance_to_the_conduction_bottom_of_the_other_spin_eV": 0.02, "hole_mass_mₑ": "over 50", "hole_masses_by_direction_mₑ": {"in the ab plane": "over 50", "along c": "over 50"}, "hole_density_of_states_mass_mₑ": 19, "effective_density_of_valence_states_at_300_K_per_cm3": 2.1e+21, "distance_to_the_next_valence_band_of_its_spin_eV": 0.0, "distance_to_the_valence_top_of_the_other_spin_eV": 2.14}, "ground_state": {"method": "r²SCAN+U", "program": "dft", "energy_above_hull_meV_per_atom": 56, "magnetic_order": "ferrimagnetic", "kind_of_order_is_decided_in_this_method": false}, "notes_on_the_results": {"notes": ["Holes: 63 mₑ in the ab plane and 110 along c, with a harmonic mean of 74. Their density-of-states mass, that of one band with both spins which would hold as many carriers as all their valleys do, is 19.4 mₑ. At the edge's own wavevector, the next band of its spin lies 0.01 eV lower. Among the states within 0.1 eV of the edge, that vertical distance falls to zero. The other spin's edge lies about 2.14 eV lower.", "The remaining notes are on the crystal's structure and ground state.", "The lowest calculated mixture of competing phases rests on the fitted energy of Mn, with which that metal's compounds are usually off by 0.1 eV for each of its atoms, and seldom by over 0.3. Alloys and other metal-rich compounds of Mn are left out in r²SCAN+U, and one of them might lower the mixture.", "The magnetic order is undecided, since the lowest states are too close to rank with confidence.", "The crystal has moments on Nb, which has no U, and in our tests on such compounds the gap in r²SCAN+U was typically a third of HSE06's."], "on_the_method": {"known_error": "We have no test on magnets or on bands as narrow as its holes', whose masses depend strongly on the functional and the U, and whose real carriers often hop as small polarons."}}, "run_times": {"this_property": ["r²SCAN+U single point with band energies, 8 runs (64 atoms, 150 k-points, spin-polarised): from 48 s (bands at 18 k-points) to 5.4 min (bands at 160 k-points) on 16 vCPUs, summing to 25 min.", "BoltzTraP2, band interpolation and Boltzmann transport (64 atoms, 5 bands, 93 irreducible k-points): 3 s on 4 vCPUs (AMD EPYC).", "Together these used 6.6 vCPU-hours."]}}